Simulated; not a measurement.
{"formula": "Tl3Sc2InSe6", "space_group": "C2/m", "property": "orbital make-up of the electronic states", "method": {"name": "r²SCAN+rVV10, with Löwdin's projections of the states", "program": "our DFT code", "known_error": "In our tests on 61 crystals, our DFT code and VASP agreed within 0.05 eV on a centre and 1 point on a share nine times in ten, but another choice of orbitals often changes a share by 10 to 60% of itself, and typically moves a centre by 0.1 eV, or by 0.3 for an early metal's d and 0.7 for a metal's p."}, "notes": ["Our DFT code projects the states on free atoms' orbitals, made orthogonal by Löwdin's method, and our own script averages over energy, so counts and shares are approximate.", "A shell's centre is the mean energy of the middle 80% of its filled states, over all its element's atoms, and its marks are the means around their 10% and 90% points. Its count includes its share of the bonds, so a formally empty shell has one too.", "Energies are from the valence-band top, and states are counted down to −17 eV. A shell may have gaps between its marks, so its centre is a mean and needn't be a level. Weight in a distant band can pull a mark far out, and the centre too.", "The shares of the highest filled and the lowest empty state are means over any states that are degenerate with them. Those within 0.3 eV can differ, since a flatter band nearby can outweigh that state.", "The rest of the states lies in shells that aren't named, such as most elements' outer s, or in no orbital, as between the atoms. Most metals' empty p shells aren't projected on, so their neighbours' counts and shares take in part of that weight.", "The d shell of Sc is wide enough to take in part of the neighbours' states, so its weight in the filled states can be too high.", "These states are calculated without spin–orbit coupling, which would split In 5p, Se 4p and Tl 6p, and could mix or swap the make-up of the band edges.", "The remaining notes are on the crystal's structure and ground state.", "The ground state's two gaps alone don't show whether spin–orbit coupling has inverted the bands."], "caution": "The crystal's structure or ground state is in some doubt; see the notes after the results.", "values": {"filled_shells": {"Tl 6s": {"electrons_per_atom": 1.9, "centre_eV": -5.29, "lower_mark_eV": -7.0, "upper_mark_eV": -1.7}, "Tl 6p": {"electrons_per_atom": 1.0, "centre_eV": null, "lower_mark_eV": null, "upper_mark_eV": -2.2}, "Sc 3d": {"electrons_per_atom": 1.6, "centre_eV": null, "lower_mark_eV": null, "upper_mark_eV": -1.7}, "In 5s": {"electrons_per_atom": 1.0, "centre_eV": -6.74, "lower_mark_eV": -13.0, "upper_mark_eV": -5.0}, "In 5p": {"electrons_per_atom": 1.6, "centre_eV": null, "lower_mark_eV": null, "upper_mark_eV": -2.6}, "Se 4p": {"electrons_per_atom": 4.7, "centre_eV": -2.93, "lower_mark_eV": -5.3, "upper_mark_eV": -1.5}}, "shares_within_0.3_eV_of_the_valence_band_top_percent": {"Se 4p": 76, "Tl 6s": 19, "Sc 3d": 2, "Tl 6p": 1, "In 5p": 1, "the rest": 2}, "shares_within_0.3_eV_of_the_conduction_band_bottom_percent": {"Sc 3d": 39, "In 5s": 26, "Tl 6p": 15, "Se 4p": 13, "In 5p": 1, "the rest": 6}, "shares_of_the_highest_filled_state_percent": {"Se 4p": 78, "Tl 6s": 20, "the rest": 1}, "shares_of_the_lowest_empty_state_percent": {"Sc 3d": 40, "In 5s": 25, "Tl 6p": 19, "Se 4p": 9, "the rest": 7}}, "structure": {"cell": {"a": 6.867, "b": 11.894, "c": 8.011, "beta": 106.58}, "sites": [["Tl", "2a", 0, 0, 0], ["Tl", "4g", 0, 0.3338, 0], ["Sc", "4h", 0, 0.1668, 0.5], ["In", "2d", 0, 0.5, 0.5], ["Se", "4i", 0.2282, 0, 0.6969], ["Se", "8j", 0.2344, 0.3313, 0.6971]], "relaxed_in": "r²SCAN+rVV10", "starting_structure": "a calculated one from the Alexandria database"}, "ground_state": {"method": "r²SCAN+rVV10", "program": "our DFT code", "energy_above_hull_meV_per_atom": 27, "magnetic_order": "none"}, "notes_on_the_results": {"notes": ["Part of Tl 6p lies far down, among the s bands, which pull its lower mark down to −13.3 eV, and can pull its centre too, which comes out at −5.42 eV, so neither is given as a value.", "Part of Sc 3d lies far down, among the s bands, which pull its lower mark down to −9.2 eV, and can pull its centre too, which comes out at −3.09 eV, so neither is given as a value.", "Part of In 5p lies far down, among the s bands, which pull its lower mark down to −13.4 eV, and can pull its centre too, which comes out at −6.64 eV, so neither is given as a value.", "The remaining notes are on the crystal's structure and ground state.", "In r²SCAN+rVV10, a gap as narrow as this crystal's is often half the real one, or less."]}, "run_times": {"this_property": ["Our DFT code, r²SCAN+rVV10 single point with density of states (12 atoms, 100 k-points, 800-point k-mesh for the density of states): 61 s on 16 vCPUs (Intel Xeon)."]}}